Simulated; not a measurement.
{"formula": "RhSi3P3", "space_group": "P1", "property": "relaxed structure and formation energy", "method": {"name": "r²SCAN", "program": "dft", "known_error": "On compounds other than oxides and halides in our tests, it missed measured formation enthalpies by 0.06 eV per atom and volumes by 1.6% on average. Its competing phases and elements may have used any of our builds. Put on one zero, their energies agreed within 0.13 meV per atom in nine of ten, but about one magnetic run in fifty ended in another state."}, "notes": ["A learned potential took the relaxation's first steps, and DFT finished it. No distortion of lower symmetry was looked for, except any that an order of spins or orbitals brings, so the crystal may be unstable against one.", "The hull is built from a list of measured and predicted phases of these elements, in the same method. Most of those were relaxed by a learned potential and then loosely by DFT, which in a few left the potential's cell as it was.", "In our tests the cohesive energies of 22 transition metals missed by 0.4 eV per atom on average, and a compound carries its elements' errors in proportion.", "A label such as Si1 counts that element's sites, in the structure's order.", "The formation energy is relative to fcc Rh, diamond Si and black P (measured enthalpies usually start from red P or else from white P, which lies higher).", "The relaxed crystal is itself among the listed phases, one from the Materials Project."], "structure": {"cell": {"a": 4.895, "b": 4.915, "c": 5.513, "alpha": 108.88, "beta": 108.25, "gamma": 94.96}, "sites": [["Rh", "1a", 0, 0, 0], ["Si", "1a", 0.4031, 0.4073, 0.134], ["Si", "1a", 0.5843, 0.5987, 0.8643], ["Si", "1a", 0.7112, 0.1564, 0.6594], ["P", "1a", 0.1497, 0.7062, 0.6484], ["P", "1a", 0.2917, 0.8369, 0.3525], ["P", "1a", 0.8386, 0.2897, 0.3452]], "relaxed_in": "r²SCAN", "before_relaxation": {"source": "a calculated one from the Alexandria database", "space_group": "P1", "cell": {"a": 4.916, "b": 4.935, "c": 5.527, "alpha": 108.78, "beta": 108.14, "gamma": 95.04}, "sites": [["Rh", "1a", 0, 0, 0], ["Si", "1a", 0.4029, 0.4075, 0.1338], ["Si", "1a", 0.5839, 0.5994, 0.8628], ["Si", "1a", 0.7102, 0.1566, 0.659], ["P", "1a", 0.1492, 0.706, 0.6477], ["P", "1a", 0.2914, 0.8374, 0.3514], ["P", "1a", 0.8382, 0.2904, 0.3445]]}}, "values": {"formation_energy_eV_per_atom": -0.38, "energy_above_hull_meV_per_atom": 115, "cohesive_energy_eV_per_atom": 4.61, "band_gap_eV": 0.91, "gap_is_direct": false, "least_direct_gap_eV": 1.15, "density_g_per_cm3": 3.99, "volume_Å3_per_atom": 16.65, "magnetic_order": "none", "dimensions_of_bonding": 3, "is_polar": true, "nearest_neighbours_Å": {"P–P": 2.21, "Si–P": 2.26, "Rh–Si": 2.36}, "neighbours": {"Rh": "3 Si (1 at 2.36, 1 at 2.43 and 1 at 2.45 Å) and 3 P (1 at 2.37, 1 at 2.38 and 1 at 2.43 Å)", "Si1 and Si3": "2 P at 2.26 to 2.31 Å, 1 Si at 2.34 Å and 1 Rh at 2.36 to 2.43 Å [more P from 3.21 Å]", "Si2": "1 P at 2.29 Å, 2 Si at 2.34 Å and 1 Rh at 2.45 Å [6 more P at 3.36 to 3.43 Å]", "P1": "2 P at 2.21 and 2.23 Å, 1 Si at 2.29 Å and 1 Rh at 2.37 Å", "P2 and P3": "1 P at 2.21 to 2.23 Å, 2 Si at 2.26 to 2.31 Å and 1 Rh at 2.38 to 2.43 Å"}, "lowest_mixture_of_other_formulas": [{"formula": "SiP", "space_group": "Cmc2_1", "share_of_atoms": 0.593, "formation_energy_eV_per_atom": -0.182, "structure_is_from": "the Materials Project"}, {"formula": "Rh3Si4", "space_group": "Pnma", "share_of_atoms": 0.231, "formation_energy_eV_per_atom": -0.739, "structure_is_from": "the Materials Project"}, {"formula": "RhP3", "space_group": "Im-3", "share_of_atoms": 0.176, "formation_energy_eV_per_atom": -0.667, "structure_is_from": "the Materials Project"}], "energy_above_that_mixture_meV_per_atom": 16}, "notes_on_the_results": {"notes": ["The crystal lies 115 meV per atom above another structure of this formula, one from our own calculations in space group Cm. That structure has a formation energy of −0.495 eV per atom and 16.7 Å³ per atom, and is listed with 7 atoms in its primitive cell. On its own mesh of k-points, that structure's gap is 1.2 eV in r²SCAN.", "No moments survive from a start with parallel spins.", "The band gap is indirect, from a point near k = (0.1, 0.46, −0.56) to a point near k = (0.14, 0.07, 0.38). The least direct gap lies at the zone-boundary point k = (0.5, 0, −0.5). Here k is in the reciprocal axes of the conventional cell.", "At its size, the gap in r²SCAN is typically 20 to 40% too narrow, by our tests, and can be under half the real one."]}, "run_times": {"relaxation_and_ground_state": ["The learned potential PET-MAD, first guess at the structure, which DFT may not use (7 atoms): 16 s on 4 vCPUs (AMD EPYC).", "r²SCAN single point, 3 runs (7 atoms): from 14 s (96 k-points, spin-polarised) to 25 s (384 k-points) on 4 vCPUs (AMD EPYC), summing to 61 s.", "r²SCAN relaxation (7 atoms, 180 k-points, 6 steps): 11 s on 16 vCPUs (AMD EPYC).", "r²SCAN single point with band energies (7 atoms, 240 k-points, bands at 601 k-points): 14 s on 16 vCPUs (AMD EPYC).", "r²SCAN single point with band energies, 2 runs (7 atoms, 240 k-points): 16 s (bands at 15 k-points) and 25 s (bands at 100 k-points) on 4 vCPUs (AMD EPYC).", "Together these used 15 vCPU-minutes."]}}